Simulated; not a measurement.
{"formula": "Li5NCl2", "space_group": "R-3m", "property": "elastic stiffness", "method": {"name": "r²SCAN, from the stresses under strains of about 1% with the atoms relaxed, at 0 K", "program": "dft", "known_error": "In our tests of r²SCAN on semiconductors and insulators without moments, the bulk modulus was typically 6% from the measured one (167 crystals), and the shear modulus 4%, mostly too high (57)."}, "notes": ["The constants are the independent ones, in Voigt's notation, with x along a and y in the plane of a and b.", "The first three moduli are a polycrystal's, as Hill's means of Reuss's and Voigt's bounds, and they give the sound speeds and the Debye temperature. The hydrostatic bulk modulus is a single crystal's, in the limit of zero pressure. The minimum conductivity is Cahill's estimate of what vibrations alone would carry in the same solid fully disordered, at high temperature, and isn't the crystal's.", "An elastically stable crystal can still have unstable vibrations.", "The remaining notes are on the crystal's structure and ground state.", "The gap in r²SCAN is typically 20 to 30% too narrow, by our tests."], "values": {"bulk_modulus_GPa": 40.3, "shear_modulus_GPa": 29.8, "young_modulus_GPa": 71.6, "poisson_ratio": 0.2, "elastically_stable": true, "elastic_constants_GPa": {"C11": 89.2, "C12": 24.6, "C13": 15.4, "C33": 75.7, "C44": 25.8, "C14": -0.9}, "density_g_per_cm3": 1.83, "hydrostatic_bulk_modulus_GPa": 40.0, "bulk_modulus_bounds_GPa": [40.0, 40.5], "shear_modulus_bounds_GPa": [29.5, 30.0], "universal_anisotropy_index": 0.1, "bulk_over_shear_modulus": 1.35, "young_moduli_along_x_y_z_GPa": [80.7, 80.7, 71.5], "linear_compressibilities_along_x_y_z_per_TPa": [7.41, 7.41, 10.2], "longitudinal_sound_speed_km_per_s": 6.6, "transverse_sound_speed_km_per_s": 4.03, "mean_sound_speed_km_per_s": 4.45, "debye_temperature_K": 556, "minimum_lattice_thermal_conductivity_W_per_m_K": 1.4}, "structure": {"cell": {"a": 3.623, "c": 28.568}, "sites": [["Li", "3a", 0, 0, 0], ["Li", "6c", 0, 0, 0.1741], ["Li", "6c", 0, 0, 0.4333], ["N", "3b", 0, 0, 0.5], ["Cl", "6c", 0, 0, 0.2817]], "relaxed_in": "r²SCAN", "starting_structure": "a calculated one from the Materials Project"}, "ground_state": {"method": "r²SCAN", "program": "dft", "energy_above_hull_meV_per_atom": 0, "magnetic_order": "none"}, "run_times": {"this_property": ["r²SCAN relaxation in a fixed cell for the elastic constants, 2 runs (8 atoms, 169 k-points): 6 s (3 steps) and 7 s (4 steps) on 16 vCPUs (AMD EPYC).", "r²SCAN relaxation in a fixed cell for the elastic constants, 3 runs (8 atoms, 169 k-points): from 7 s (3 steps) to 14 s (4 steps) on 4 vCPUs (AMD EPYC), summing to 32 s.", "Together these used 5.6 vCPU-minutes."]}}